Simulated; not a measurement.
{"formula": "La6MgGe2S14", "space_group": "P3", "property": "a calculation that gave no result", "of": {"calculation": "band gap's change with temperature"}, "method": {"name": "the non-adiabatic theory of Allen, Heine and Cardona, with r²SCAN's electrons and harmonic phonons from displaced atoms in a supercell", "program": "VASP 6.6.1, and our DFT code for the ground state and the response to a field"}, "notes": ["The remaining notes are on the crystal's structure and ground state.", "The gap in r²SCAN is typically 20 to 30% too narrow, by our tests."], "structure": {"cell": {"a": 10.406, "c": 5.838}, "sites": [["La", "3d", 0.1244, 0.357, 0], ["La", "3d", 0.3565, 0.2312, 0.4929], ["Mg", "1a", 0, 0, 0.7607], ["Ge", "1b", "1/3", "2/3", 0.4169], ["Ge", "1c", "2/3", "1/3", 0.9077], ["S", "1b", "1/3", "2/3", 0.7895], ["S", "1c", "2/3", "1/3", 0.2812], ["S", "3d", 0.0865, 0.2443, 0.5237], ["S", "3d", 0.1092, 0.5885, 0.2673], ["S", "3d", 0.244, 0.1601, -0.0004], ["S", "3d", 0.5216, 0.1087, 0.7606]], "relaxed_in": "r²SCAN", "starting_structure": "a calculated one from the Alexandria database"}, "ground_state": {"method": "r²SCAN", "program": "our DFT code", "energy_above_hull_meV_per_atom": 0, "magnetic_order": "none"}, "notes_on_the_results": {"notes": ["In VASP's runs for the vibrations, its electrons didn't reach self-consistency within our tolerance and number of steps."]}, "run_times": {"this_calculation": ["Our DFT code, r²SCAN single point (23 atoms, 36 k-points): 34 s on 4 vCPUs (Intel Xeon).", "Our DFT code, r²SCAN single point, 7 runs (23 atoms, 112 k-points): 12 to 30 s each on 16 vCPUs, summing to 2.3 min.", "Our DFT code, r²SCAN DFPT permittivity and Born charges with their ground state (23 atoms, 36 k-points, further k-points of its own for the field's response): 32 s on 16 vCPUs (AMD EPYC).", "The learned potential PET-MAD, relaxation, and quasi-harmonic phonons in supercells (23-atom unit cell): 4.7 min on 4 vCPUs (AMD EPYC).", "Our DFT code, r²SCAN single point with band energies, 7 runs (23 atoms, 24 k-points, bands at 29 k-points): 11 to 64 s each on 16 vCPUs, summing to 3.6 min.", "The learned potential PET-OMat, relaxation, and quasi-harmonic phonons in supercells (23-atom unit cell): 2.5 min on 4 vCPUs (Intel Xeon)."]}}